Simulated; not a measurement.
{"formula": "Bi14Te13S8", "space_group": "R-3", "property": "spin–orbit splittings at the band edges", "method": {"name": "r²SCAN with spin–orbit coupling", "program": "dft", "known_error": "In our tests on 11 semiconductors with no atom heavier than tellurium, r²SCAN's split-off energies were typically 5% under the measured ones (in Carrier and Wei, arXiv:cond-mat/0403409), while its gaps are usually too narrow, and its spin splittings have had only one test against measurement (Sakano et al., arXiv:1205.3005)."}, "notes": ["The bands, and so the gap, were made self-consistent with spin–orbit coupling, with no atom moved.", "The crystal has an inversion, which with time reversal keeps every level twofold, so no band's spins are split.", "The remaining notes are on the crystal's structure and ground state.", "The ground state's band edges weren't searched for again with spin–orbit coupling, so its gap with that may be too wide. The ground state's two gaps alone don't show whether spin–orbit coupling has inverted the bands.", "Without spin–orbit coupling, the gap in r²SCAN+rVV10 of a compound of Pb, Bi or Po can be far wider than the real one, as it is in PbTe and Bi₂Te₃.", "With spin–orbit coupling a gap in r²SCAN+rVV10 is usually too narrow, unless the bands are inverted, so it needn't be nearer the real one than the gap without."], "caution": "Some of these results are doubtful; see the notes after them.", "values": {"r²SCAN_gap_without_the_coupling_eV": 0.66, "r²SCAN_gap_with_the_coupling_eV": 0.09, "valence_top_at": "Γ", "conduction_bottom_at": "Γ", "valence_spin_splitting_meV": 0, "valence_spin_splitting_coefficient_α_eV_Å": 0, "conduction_spin_splitting_meV": 0, "conduction_spin_splitting_coefficient_α_eV_Å": 0}, "structure": {"cell": {"a": 11.206, "c": 30.682}, "sites": [["Bi", "6c", 0, 0, 0.3923], ["Bi", "18f", 0.0432, 0.2295, 0.2772], ["Bi", "18f", 0.052, 0.2475, 0.0613], ["Te", "3a", 0, 0, 0], ["Te", "18f", 0.0518, 0.2408, 0.8833], ["Te", "18f", 0.0618, 0.2426, 0.4509], ["S", "6c", 0, 0, 0.2323], ["S", "18f", 0.0419, 0.237, 0.666]], "relaxed_in": "r²SCAN+rVV10", "starting_structure": "a calculated one from the Materials Project"}, "ground_state": {"method": "r²SCAN+rVV10", "program": "dft", "energy_above_hull_meV_per_atom": 17, "magnetic_order": "none"}, "notes_on_the_results": {"notes": ["In so narrow a gap the coupling may have inverted the bands, which this calculation doesn't check.", "Without the coupling, neither edge is a threefold level that lies clear of the other bands, so no split-off energy is given."]}, "run_times": {"this_property": ["r²SCAN single point, 2 runs (35 atoms): 25 s (2×2×2 k-mesh) and 33 s (50 k-points) on 4 vCPUs.", "r²SCAN single point with band energies (35 atoms, 25 k-points, bands at 34 k-points): 4 s on one H100 GPU.", "r²SCAN single point with band energies (35 atoms, 25 k-points, bands at 3 k-points): 25 s on 4 vCPUs (AMD EPYC 9R45).", "r²SCAN+SOC single point with band energies (35 atoms, 16 k-points, with a search for the band edges over many further k-points): 71 s on 16 vCPUs (AMD EPYC).", "Together these used 24 vCPU-minutes and 4 s of an H100."]}}